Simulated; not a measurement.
{"formula": "ThPb", "space_group": "I4_1/amd", "property": "orbital make-up of the electronic states", "method": {"name": "r²SCAN, with Löwdin's projections of the states", "program": "our DFT code", "known_error": "In our tests on 61 crystals, our DFT code and VASP agreed within 0.05 eV on a centre and 1 point on a share nine times in ten, but another choice of orbitals often changes a share by 10 to 60% of itself, and typically moves a centre by 0.1 eV, or by 0.3 for an early metal's d and 0.7 for a metal's p."}, "notes": ["Our DFT code projects the states on free atoms' orbitals, made orthogonal by Löwdin's method, and our own script averages over energy, so counts and shares are approximate.", "A shell's centre is the mean energy of the middle 80% of its filled states, over all its element's atoms, and its marks are the means around their 10% and 90% points. Its count includes its share of the bonds, so a formally empty shell has one too.", "Energies are from the Fermi level, and states are counted down to −12 eV, or −17 for Th 6d, Pb 6s and Pb 6p. A shell may have gaps between its marks, so its centre is a mean and needn't be a level. Weight in a distant band can pull a mark far out, and the centre too.", "Densities of states are of both spins, and are converged to about 5%, except beside narrow peaks and in dips. Those at the Fermi level are averaged over about 0.1 eV, so beside a steep edge they take in its tail.", "The rest of the states lies in shells that aren't named, such as most elements' outer s, or in no orbital, as between the atoms. Most metals' empty p shells aren't projected on, so their neighbours' counts and shares take in part of that weight.", "The d shell of Th is wide enough to take in part of the neighbours' states, so its weight in the filled states and at the Fermi level can be too high.", "The f shell of Th is empty in the free atom, so its count is mixed in from other states, and its weight in the filled states and at the Fermi level depends much on the projection.", "These states are calculated without spin–orbit coupling, which would split Pb 6p, Th 5f and Th 6d.", "The remaining notes are on the crystal's structure and ground state.", "A real form can lie above another if it is made at high pressure or temperature. DFT can also misrank two forms, as r²SCAN puts rutile above anatase, and hcp Co above bcc."], "structure": {"origin_choice": 2, "cell": {"a": 4.682, "c": 11.233}, "sites": [["Th", "4a", 0, 0.75, 0.125], ["Pb", "4b", 0, 0.25, 0.375]], "relaxed_in": "r²SCAN", "starting_structure": "a calculated one from the Materials Project"}, "values": {"filled_shells": {"Th 6d": {"electrons_per_atom": 2.8, "centre_eV": -2.04, "lower_mark_eV": -6.4, "upper_mark_eV": -0.4}, "Th 5f": {"electrons_per_atom": 0.4, "centre_eV": -1.2, "lower_mark_eV": -3.8, "upper_mark_eV": -0.1}, "Pb 6s": {"electrons_per_atom": 1.5, "centre_eV": -8.79, "lower_mark_eV": -9.7, "upper_mark_eV": -5.9}, "Pb 6p": {"electrons_per_atom": 2.6, "centre_eV": -2.3, "lower_mark_eV": -4.2, "upper_mark_eV": -0.8}}, "states_at_the_fermi_level_per_eV_per_atom": 0.86, "mean_states_per_eV_per_atom_in_ranges_from_the_fermi_level": {"−1.5 to 0 eV": 0.7, "−0.3 to 0 eV": 0.68, "0 to 0.3 eV": 1.05, "0 to 1.5 eV": 1.69}, "shares_at_the_fermi_level_percent": {"Th 6d": 56, "Th 5f": 23, "Pb 6p": 14, "Pb 6s": 1, "the rest": 6}, "states_at_the_fermi_level_per_eV_per_atom_of_its_element": {"Th 6d": 0.95, "Th 5f": 0.4, "Pb 6s": 0.024, "Pb 6p": 0.24}}, "ground_state": {"method": "r²SCAN", "program": "our DFT code", "energy_above_hull_meV_per_atom": 131, "magnetic_order": "none"}, "notes_on_the_results": {"notes": ["Within 1.5 eV of the Fermi level the density of states, per eV and atom and averaged over about 0.1 eV, is highest (2.58) at the upper end of that range. Within 1.5 eV of the Fermi level it is lowest (0.58) at −0.25 eV.", "The remaining notes are on the crystal's structure and ground state.", "The crystal lies 131 meV per atom above another structure of this formula, one built by analogy with a form of ThGe, in space group Fm-3m."]}, "run_times": {"this_property": ["Our DFT code, r²SCAN single point with density of states (4 atoms, 8×8×8 k-mesh, 15×15×15 k-mesh for the density of states): 31 s on 4 vCPUs (AMD EPYC)."]}}